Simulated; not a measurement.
{"formula": "LaSi2", "space_group": "I4_1/amd", "property": "relaxed structure and ground state", "method": {"name": "RPBE", "program": "dft", "in_general": "The crystal is relaxed with density functional theory in a plane-wave PAW code, using RPBE, a GGA functional, with spin. DFT starts from a learned potential's guess (PET-MAD or PET-OMat) where that lies near the starting structure, and from the starting structure too where the guess goes far. A few collinear magnetic orders are tried wherever a moment survives, and the relaxation keeps the starting symmetry unless such an order lowers it. All this is at 0 K, for perfectly ordered crystals, without zero-point energy, spin–orbit coupling, a Hubbard U or long-range dispersion forces."}, "values": {"volume_Å3_per_atom": 22.26, "density_g_per_cm3": 4.85, "formation_energy_eV_per_atom": -0.639, "band_gap_eV": 0.0, "magnetic_order": "none"}, "structure": {"origin_choice": 2, "cell": {"a": 4.376, "c": 13.95}, "sites": [["La", "4a", 0, 0.75, 0.125], ["Si", "8e", 0, 0.25, 0.2902]], "relaxed_in": "RPBE", "starting_structure": "a calculated one from the Materials Project", "before_relaxation": {"space_group": "I4_1/amd", "origin_choice": 2, "cell": {"a": 4.388, "c": 13.61}, "sites": [["La", "4a", 0, 0.75, 0.125], ["Si", "8e", 0, 0.25, 0.2892]]}}, "notes_on_the_results": {"notes": ["Relaxed LaSi₂: space group I4_1/amd, 6 atoms in the primitive cell, 22.26 Å³ per atom, 4.85 g/cm³", "Neighbours: La has 12 Si (4 at 3.18 and 8 at 3.31 Å). Si has 3 Si (1 at 2.37 and 2 at 2.46 Å) and 6 La (2 at 3.18 and 4 at 3.31 Å).", "Formation energy: −0.639 eV per atom, from double hcp La (space group P6_3/mmc) and Si (space group Fd-3m).", "Magnetism: no moments. No lower state came from starting with parallel or opposed spins.", "Band gap (RPBE): none, so it is a metal. The density of states at the Fermi level, averaged over about 0.1 eV, is 0.55 per eV per atom."]}, "run_times": {"this_calculation": ["RPBE single point, 13 runs: from 3 s (6 atoms, 243 k-points, light settings) to 26 s (12 atoms, 128 k-points, spin-polarised, light settings) on 4 vCPUs, summing to 2.1 min.", "RPBE relaxation (6 atoms, 288 k-points, 5 steps): 15 s on 4 vCPUs (Intel Xeon).", "RPBE single point with band energies (6 atoms, 400 k-points, bands at 172 k-points): 21 s on 4 vCPUs (Intel Xeon).", "Together these used 11 vCPU-minutes."]}}